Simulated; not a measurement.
{"formula": "FrLi2Bi", "space_group": "Pmmn", "property": "orbital make-up of the electronic states", "method": {"name": "r²SCAN+rVV10, with Löwdin's projections of the states", "program": "our DFT code", "known_error": "In our tests on 61 crystals, our DFT code and VASP agreed within 0.05 eV on a centre and 1 point on a share nine times in ten, but another choice of orbitals often changes a share by 10 to 60% of itself, and typically moves a centre by 0.1 eV, or by 0.3 for an early metal's d and 0.7 for a metal's p."}, "notes": ["Our DFT code projects the states on free atoms' orbitals, made orthogonal by Löwdin's method, and our own script averages over energy, so counts and shares are approximate.", "A shell's centre is the mean energy of the middle 80% of its filled states, over all its element's atoms, and its marks are the means around their 10% and 90% points. Its count includes its share of the bonds, so a formally empty shell has one too.", "Energies are from the valence-band top, and states are counted down to −17 eV. A shell may have gaps between its marks, so its centre is a mean and needn't be a level. Weight in a distant band can pull a mark far out, and the centre too.", "The shares of the highest filled and the lowest empty state are means over any states that are degenerate with them. Those within 0.3 eV can differ, since a flatter band nearby can outweigh that state.", "These states are calculated without spin–orbit coupling, which would split Bi 6p, and could mix or swap the make-up of the band edges.", "The remaining notes are on the crystal's structure and ground state.", "Nearly all the compounds of Fr from which the hull is built are copies of like elements' compounds, so a missing competing phase is likelier than usual.", "The ground state's two gaps alone don't show whether spin–orbit coupling has inverted the bands.", "Without spin–orbit coupling, the gap in r²SCAN+rVV10 of a compound of Pb, Bi or Po can be far wider than the real one, as it is in PbTe and Bi₂Te₃.", "With spin–orbit coupling a gap in r²SCAN+rVV10 is usually too narrow, unless the bands are inverted, so it needn't be nearer the real one than the gap without."], "caution": "Some of these results are doubtful; see the notes after them.", "structure": {"origin_choice": 2, "cell": {"a": 4.899, "b": 7.618, "c": 7.24}, "sites": [["Fr", "2a", 0.25, 0.25, 0.0997], ["Li", "4e", 0.25, 0.0632, 0.5781], ["Bi", "2b", 0.25, 0.75, 0.3586]], "relaxed_in": "r²SCAN+rVV10", "starting_structure": "a guess, made by putting other elements into another crystal's structure, with its cell estimated from like compounds, by learned potentials and a fit to DFT's volumes"}, "values": {"filled_shells": {"Bi 6s": {"electrons_per_atom": 1.8, "centre_eV": -9.84, "lower_mark_eV": -10.0, "upper_mark_eV": -8.8}, "Bi 6p": {"electrons_per_atom": 4.8, "centre_eV": -1.18, "lower_mark_eV": -2.1, "upper_mark_eV": -0.5}}, "shares_within_0.3_eV_of_the_valence_band_top_percent": {"Bi 6p": 94, "the rest": 6}, "shares_within_0.3_eV_of_the_conduction_band_bottom_percent": {"Bi 6s": 16, "Bi 6p": 12, "the rest": 72}, "shares_of_the_highest_filled_state_percent": {"Bi 6p": 97, "the rest": 3}, "shares_of_the_lowest_empty_state_percent": {"Bi 6s": 20, "Bi 6p": 3, "the rest": 77}}, "ground_state": {"method": "r²SCAN+rVV10", "program": "our DFT code", "energy_above_hull_meV_per_atom": 0, "magnetic_order": "none"}, "notes_on_the_results": {"notes": ["At the conduction-band bottom the band is so light that few k-points lie near it, so the shares within 0.3 eV of it may be off by 10 points.", "The rest of the states lies in shells that aren't named, such as most elements' outer s, or in no orbital, as between the atoms. At the conduction-band bottom it is so large that the named shells are a poor description. Most metals' empty p shells aren't projected on, so their neighbours' counts and shares take in part of that weight."]}, "run_times": {"this_property": ["Our DFT code, r²SCAN+rVV10 single point with density of states (8 atoms, 96 k-points, 768-point k-mesh for the density of states): 36 s on 16 vCPUs (Intel Xeon)."]}}